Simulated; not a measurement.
{"formula": "Ba2YSbO6", "space_group": "Fm-3m", "property": "orbital make-up of the electronic states", "method": {"name": "r²SCAN, with Löwdin's projections of the states", "program": "our DFT code", "known_error": "In our tests on 61 crystals, our DFT code and VASP agreed within 0.05 eV on a centre and 1 point on a share nine times in ten, but another choice of orbitals often changes a share by 10 to 60% of itself, and typically moves a centre by 0.1 eV, or by 0.3 for an early metal's d and 0.7 for a metal's p."}, "notes": ["Our DFT code projects the states on free atoms' orbitals, made orthogonal by Löwdin's method, and our own script averages over energy, so counts and shares are approximate.", "A shell's centre is the mean energy of the middle 80% of its filled states, over all its element's atoms, and its marks are the means around their 10% and 90% points. Its count includes its share of the bonds, so a formally empty shell has one too.", "What a shell has below the lowest energy that is counted, as in the 2s bands of N, O and F, is left out, so its count can be short.", "Energies are from the valence-band top, and states are counted down to −12 eV, or −17 for Ba 5p and Sb 5s. A shell may have gaps between its marks, so its centre is a mean and needn't be a level. Weight in a distant band can pull a mark far out, and the centre too.", "The shares of the highest filled and the lowest empty state are means over any states that are degenerate with them. Those within 0.3 eV can differ, since a flatter band nearby can outweigh that state.", "The rest of the states lies in shells that aren't named, such as most elements' outer s, or in no orbital, as between the atoms. At the lowest empty state it is so large that the named shells are a poor description. Most metals' empty p shells aren't projected on, so their neighbours' counts and shares take in part of that weight.", "The empty d shell of Ba is projected on for the shares, and not for the counts.", "The d shells of Ba and Y are wide enough to take in part of the neighbours' states, so their weight in the filled states can be too high.", "These states are calculated without spin–orbit coupling, which would split Ba 5p and Sb 5p.", "The remaining notes are on the crystal's structure and ground state.", "The gap in r²SCAN is typically 20 to 30% too narrow, by our tests."], "values": {"filled_shells": {"Ba 5p": {"electrons_per_atom": 5.9, "centre_eV": -10.66, "lower_mark_eV": -10.9, "upper_mark_eV": -10.1}, "Y 4d": {"electrons_per_atom": 1.4, "centre_eV": -2.44, "lower_mark_eV": -6.7, "upper_mark_eV": -1.2}, "Sb 5s": {"electrons_per_atom": 0.7, "centre_eV": -7.22, "lower_mark_eV": -7.4, "upper_mark_eV": -7.0}, "Sb 5p": {"electrons_per_atom": 1.1, "centre_eV": -4.01, "lower_mark_eV": -4.4, "upper_mark_eV": -3.4}, "O 2p": {"electrons_per_atom": 5.1, "centre_eV": -1.66, "lower_mark_eV": -4.4, "upper_mark_eV": -0.4}}, "shares_within_0.3_eV_of_the_valence_band_top_percent": {"O 2p": 97, "Ba 5d": 2, "the rest": 1}, "shares_within_0.3_eV_of_the_conduction_band_bottom_percent": {"Sb 5s": 32, "O 2p": 24, "Y 4d": 12, "the rest": 32}, "shares_of_the_highest_filled_state_percent": {"O 2p": 99, "the rest": 1}, "shares_of_the_lowest_empty_state_percent": {"Sb 5s": 24, "O 2p": 21, "the rest": 56}}, "structure": {"cell": {"a": 8.434}, "sites": [["Ba", "8c", 0.25, 0.25, 0.25], ["Y", "4a", 0, 0, 0], ["Sb", "4b", 0.5, 0.5, 0.5], ["O", "24e", 0.2639, 0, 0]], "relaxed_in": "r²SCAN", "starting_structure": "a calculated one from the Materials Project"}, "ground_state": {"method": "r²SCAN", "program": "our DFT code", "energy_above_hull_meV_per_atom": 0, "magnetic_order": "none"}, "notes_on_the_results": {"notes": ["The highest energy at which Ba 5p holds most of the states is −10.44 eV, and the next band begins 2.85 eV above that."]}, "run_times": {"this_property": ["Our DFT code, r²SCAN single point with density of states, 2 runs (10 atoms, 5×5×5 k-mesh, 12×12×12 k-mesh for the density of states): 5 to 7 s each on 16 vCPUs.", "Of these, the runs added for the analysis of the shells used 80 vCPU-seconds.", "Of these, the runs added for the analysis of the band edges used 1.9 vCPU-minutes."]}}